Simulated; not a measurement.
{"formula": "BaSm2Ti4O12", "space_group": "Pm", "property": "the electronic and static permittivities, Born charges and optical vibrations at Γ", "method": {"name": "the dielectric response, starting from the crystal as relaxed in r²SCAN+rVV10", "program": "Our DFT code and perhaps", "run_in": "r²SCAN", "as_run": ["Our DFT code calculated the response to a field by perturbation theory in r²SCAN, for the relaxed crystal."], "by_quantity": ["birefringence: r²SCAN, of the electrons alone, at long wavelengths; in size", "refractive index: r²SCAN, of the electrons alone, at long wavelengths"], "in_general": "Perturbation theory gives the electronic permittivity and, except in most magnets, the Born charges. Where it can't take the ground state's functional, another stands in. Harmonic vibrations give the ions' part. Against measurements, r²SCAN's electronic permittivity was typically 5% off (HSE06's 2%), at worst 31% high or 66% low, and the top frequency 3%. Across 120 crystals, r²SCAN's static permittivity was typically 4% off below 20, and 21% above. Our DFT code gives the electrons' response and force constants. A repeat uses VASP. Our own scripts take slopes where runs give only forces or Berry phases, impose symmetry and sum rules, find the modes, and apply Gonze and Lee's formulas.", "caveats": ["The real crystal is orthorhombic, with some Ba and some vacancies on the Sm sites at random. This is an ordered model of it.", "Our PAW files hold the 4f electrons of Sm in the core, as those of a trivalent ion, so its 4f moments and levels are left out unless a method treats that shell by name."]}, "values": {"electronic_permittivity": 5.53, "static_permittivity": null, "refractive_index": 2.351, "birefringence": 0.063, "lowest_optical_vibration_at_Γ_in_cm⁻¹": null, "highest_vibration_at_Γ_without_the_longitudinal_shift_in_cm⁻¹": null, "highest_vibration_at_Γ_with_the_longitudinal_shift_in_cm⁻¹": null}, "structure": {"cell": {"a": 12.158, "b": 7.601, "c": 22.355, "beta": 90.37}, "sites": [["Ba", "1a", 0.0013, 0, -0.0019], ["Ba", "1a", 0.1051, 0, 0.2673], ["Ba", "1a", 0.2982, 0, 0.6429], ["Ba", "1a", 0.6164, 0, 0.1516], ["Ba", "1a", 0.8012, 0, 0.7586], ["Ba", "1b", 0.1163, 0.5, 0.2542], ["Ba", "1b", 0.302, 0.5, 0.6324], ["Ba", "1b", 0.6011, 0.5, 0.1364], ["Ba", "1b", 0.7974, 0.5, 0.7484], ["Sm", "1a", 0.1151, 0, 0.8242], ["Sm", "1a", 0.2024, 0, 0.4534], ["Sm", "1a", 0.3014, 0, 0.0726], ["Sm", "1a", 0.4012, 0, 0.905], ["Sm", "1a", 0.5123, 0, 0.4043], ["Sm", "1a", 0.6009, 0, 0.5695], ["Sm", "1a", 0.7092, 0, 0.9557], ["Sm", "1a", 0.7877, 0, 0.3224], ["Sm", "1a", 0.8999, 0, 0.4982], ["Sm", "1b", 0.0114, 0.5, 0.9943], ["Sm", "1b", 0.1012, 0.5, 0.8252], ["Sm", "1b", 0.2095, 0.5, 0.4406], ["Sm", "1b", 0.2891, 0.5, 0.0751], ["Sm", "1b", 0.4074, 0.5, 0.8947], ["Sm", "1b", 0.612, 0.5, 0.5718], ["Sm", "1b", 0.7068, 0.5, 0.9422], ["Sm", "1b", 0.7968, 0.5, 0.3254], ["Sm", "1b", 0.8971, 0.5, 0.4895], ["Ti", "2c", 0.0019, 0.2495, 0.3841], ["Ti", "2c", 0.0414, 0.2495, 0.708], ["Ti", "2c", 0.0851, 0.251, 0.1164], ["Ti", "2c", 0.1031, 0.2548, 0.5539], ["Ti", "2c", 0.2061, 0.2496, 0.9456], ["Ti", "2c", 0.3091, 0.249, 0.3425], ["Ti", "2c", 0.3189, 0.2461, 0.7829], ["Ti", "2c", 0.3629, 0.2486, 0.1894], ["Ti", "2c", 0.4037, 0.2558, 0.5108], ["Ti", "2c", 0.5054, 0.2518, 0.0122], ["Ti", "2c", 0.5417, 0.2495, 0.6862], ["Ti", "2c", 0.5817, 0.254, 0.2873], ["Ti", "2c", 0.6038, 0.2437, 0.8403], ["Ti", "2c", 0.6942, 0.2604, 0.4483], ["Ti", "2c", 0.8039, 0.2558, 0.0589], ["Ti", "2c", 0.8189, 0.2539, 0.6103], ["Ti", "2c", 0.8634, 0.2524, 0.2122], ["Ti", "2c", 0.9026, 0.2501, 0.8808], ["O", "1a", 0.0301, 0, 0.3994], ["O", "1a", 0.0417, 0, 0.7272], ["O", "1a", 0.1025, 0, 0.0976], ["O", "1a", 0.0763, 0, 0.5388], ["O", "1a", 0.2295, 0, 0.969], ["O", "1a", 0.2689, 0, 0.3501], ["O", "1a", 0.2951, 0, 0.7709], ["O", "1a", 0.3897, 0, 0.1684], ["O", "1a", 0.4364, 0, 0.5016], ["O", "1a", 0.4627, 0, 1.0063], ["O", "1a", 0.5173, 0, 0.6726], ["O", "1a", 0.6131, 0, 0.2741], ["O", "1a", 0.6392, 0, 0.8439], ["O", "1a", 0.6827, 0, 0.4707], ["O", "1a", 0.8149, 0, 0.0519], ["O", "1a", 0.8036, 0, 0.5878], ["O", "1a", 0.8579, 0, 0.2225], ["O", "1a", 0.8729, 0, 0.8878], ["O", "1b", 0.0201, 0.5, 0.7225], ["O", "1b", 0.113, 0.5, 0.1231], ["O", "1b", 0.134, 0.5, 0.5527], ["O", "1b", 0.191, 0.5, 0.9233], ["O", "1b", 0.3138, 0.5, 0.3471], ["O", "1b", 0.3053, 0.5, 0.807], ["O", "1b", 0.3587, 0.5, 0.174], ["O", "1b", 0.3659, 0.5, 0.5103], ["O", "1b", 0.5355, 0.5, -0.0042], ["O", "1b", 0.5435, 0.5, 0.6696], ["O", "1b", 0.5998, 0.5, 0.3029], ["O", "1b", 0.5811, 0.5, 0.8558], ["O", "1b", 0.7303, 0.5, 0.4267], ["O", "1b", 0.7684, 0.5, 0.0478], ["O", "1b", 0.7927, 0.5, 0.6232], ["O", "1b", 0.8922, 0.5, 0.2295], ["O", "1b", 0.9385, 0.5, 0.8948], ["O", "1b", 0.9606, 0.5, 0.389], ["O", "2c", 0.0203, 0.2304, 0.1887], ["O", "2c", 0.0558, 0.2176, 0.9145], ["O", "2c", 0.0745, 0.286, 0.4675], ["O", "2c", 0.1242, 0.2442, 0.6411], ["O", "2c", 0.1436, 0.2933, 0.3555], ["O", "2c", 0.1572, 0.3034, 0.0242], ["O", "2c", 0.1621, 0.2688, 0.7653], ["O", "2c", 0.2437, 0.2345, 0.1314], ["O", "2c", 0.253, 0.187, 0.8674], ["O", "2c", 0.2549, 0.1976, 0.5404], ["O", "2c", 0.2785, 0.2401, 0.2549], ["O", "2c", 0.324, 0.2344, 0.43], ["O", "2c", 0.3615, 0.2892, 0.9658], ["O", "2c", 0.3873, 0.2738, 0.7106], ["O", "2c", 0.437, 0.2778, 0.0839], ["O", "2c", 0.4477, 0.2244, 0.8335], ["O", "2c", 0.4562, 0.2011, 0.3318], ["O", "2c", 0.4652, 0.2576, 0.5873], ["O", "2c", 0.5161, 0.2702, 0.2116], ["O", "2c", 0.5477, 0.2873, 0.4744], ["O", "2c", 0.5779, 0.2152, 0.9281], ["O", "2c", 0.625, 0.2523, 0.7546], ["O", "2c", 0.647, 0.2044, 0.0414], ["O", "2c", 0.6591, 0.1935, 0.3693], ["O", "2c", 0.6629, 0.2283, 0.6323], ["O", "2c", 0.7407, 0.2696, 0.2635], ["O", "2c", 0.7455, 0.3099, 0.5278], ["O", "2c", 0.757, 0.3048, 0.8558], ["O", "2c", 0.7803, 0.2637, 0.1433], ["O", "2c", 0.8323, 0.2643, 0.9681], ["O", "2c", 0.8576, 0.2136, 0.4289], ["O", "2c", 0.8882, 0.2276, 0.6835], ["O", "2c", 0.9339, 0.225, 0.3105], ["O", "2c", 0.9443, 0.2766, 0.5611], ["O", "2c", 0.9585, 0.2908, 0.0666], ["O", "2c", 0.9601, 0.2473, 0.8057]], "relaxed_in": "r²SCAN+rVV10", "starting_structure": "a guess, made by putting Sm into the structure of BaNd2Ti4O12 from the Crystallography Open Database"}, "notes_on_the_results": {"notes": ["Our DFT code calculated the response to a field by perturbation theory in r²SCAN, for the relaxed crystal.", "Electronic permittivity ε∞, with the ions held: 5.65 along b, and from 5.36 to 5.58 in the plane of a and c, with a mean of 5.53. Well below the gap and above the vibrations, the mean gives a refractive index of 2.351, and the birefringence is 0.063.", "Born charges in e, as means over directions, with their range over an element's sites: Ba +2.72 to +2.94, Sm +3.86 to +4.16, Ti +5.84 to +6.71, O −3.20 to −2.72.", "The run for the vibrations at Γ was stopped at our time limit, so neither they nor the static permittivity are given."]}, "run_times": {"this_calculation": ["Our DFT code, r²SCAN+rVV10 finite-difference Γ-point phonons with their ground state, unfinished (171 atoms, 8 k-points): 20 h on 16 vCPUs (Intel Xeon).", "Our DFT code, r²SCAN DFPT permittivity and Born charges with their ground state (171 atoms, 8 k-points, 8-point k-mesh for the field's response in a reduced basis): 1.7 h on 32 vCPUs (Intel Xeon).", "Together these used 374 vCPU-hours."]}}